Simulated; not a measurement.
{"material": "amorphous Hf₀.₇Ta₀.₃O₂.₁₅ on monolayer MoSe₂", "family": "amorphous insulators on monolayer channels", "design": {"channel": "MoSe2", "host": "Hf", "guest": "Ta", "share": 0.3, "nitrogen": 0}, "what": "one cell of amorphous Hf₀.₇Ta₀.₃O₂.₁₅", "formula": "Hf23Ta10O71", "method": "Quenched from the melt with the learned potential PET-MAD, which also gave the vibrations, and relaxed with its cell in r²SCAN (our DFT code). The gap with vibrations is from one snapshot, so its difference from the gap at rest is noisy. A gap is at Γ. It passes over one filled level for every 20 anions, and up to as many empty ones that are spread over fewer than ten atoms. The optical permittivity is from r²SCAN in VASP.", "check_against_measurements": {"summary": "This method failed its check, against 20 barriers for holes by photoemission on MoS₂ and WS₂ of one or more layers. A change of insulator was 1.31 eV off (root mean square), where 0.5 was allowed and predicting no change gives 1.28. The values were 1.0 eV off, and the worst, one each of TiO₂ and ZnO, 2.5 eV. Three changes of channel on silica were 0.95 eV off, against 0.57. Six conduction edges by internal photoemission were from 0.4 eV too low to 1.4 eV too high. These figures are from before hydrogen was tethered to the anions in the melt. The channel's gap, which the barrier for electrons subtracts, is unchecked, as are the density, the permittivity and the bonds.", "properties": {}}, "caveats": ["By our own rule, a cell is partly crystallised if its cations' strongest Bragg peak is over half a perfect crystal's. Glassy ones have 0.15 to 0.4 of it, and some lie between.", "The hybrid's gaps of these glasses can miss those of real films by about 2 eV either way. Silica's is 9.9 eV against a measured 8.9 (Afanas'ev and Stesmans, 2000)."], "quench_ps": 13.8, "partly_crystallised": false, "density_g_cm3": 8.613, "optical_permittivity_zz": 4.187, "gap_ev": {"r2scan": 4.216, "hse06": 5.328, "dielectric_dependent_pbe0": 5.992, "dielectric_dependent_pbe0_with_vibrations": 5.441}, "cations": {"Hf": {"anions_around": 6.304, "median_bond_angstrom": 2.097}, "Ta": {"anions_around": 6.6, "median_bond_angstrom": 2.014}}, "largest_force_left_ev_angstrom": 0.042, "structure_from_learned_potential": {"lattice_angstrom": [[11.096, 0.0, 0.0], [0.0, 11.096, 0.0], [0.0, 0.0, 11.096]], "sites_fractional": [["O", 0.2018, 0.9598, 0.5778], ["O", 0.3481, 0.131, 0.607], ["Hf", 0.4257, 0.2693, 0.7211], ["O", 0.5406, 0.763, 0.3651], ["Hf", 0.1987, 0.1349, 0.4907], ["O", 0.1764, 0.3081, 0.4495], ["O", 0.2279, 0.8993, 0.3226], ["O", 0.7781, 0.3192, 0.9931], ["O", 0.5794, 0.9359, 0.2017], ["O", 0.7678, 0.5134, 0.5618], ["O", 0.511, 0.6572, 0.7568], ["O", 0.214, 0.3383, 0.1423], ["Hf", 0.8413, 0.4692, 0.385], ["O", 0.9805, 0.3517, 0.0517], ["O", 0.2416, 0.7034, 0.9611], ["Hf", 0.393, 0.0542, 0.9957], ["Hf", 0.219, 0.7708, 0.1176], ["O", 0.6889, 0.35, 0.4383], ["Ta", 0.1027, 0.8439, 0.4698], ["O", 0.0178, 0.1587, 0.1548], ["Hf", 0.808, 0.7431, 0.9354], ["O", 0.5639, 0.2835, 0.856], ["Hf", 0.0218, 0.9456, 0.9249], ["Hf", 0.5535, 0.8309, 0.7927], ["O", 0.4104, 0.9116, 0.8725], ["Ta", 0.2733, 0.3397, 0.3134], ["O", 0.8626, 0.9022, 0.016], ["O", 0.648, 0.6338, 0.9617], ["O", 0.3151, 0.3949, 0.6623], ["O", 0.5848, 0.5399, 0.2791], ["O", 0.4357, 0.2315, 0.0445], ["O", 0.7715, 0.7601, 0.7549], ["O", 0.7805, 0.1186, 0.082], ["Hf", 0.8753, 0.6492, 0.6194], ["O", 0.0807, 0.4979, 0.9261], ["O", 0.6471, 0.9594, 0.6986], ["Ta", 0.3825, 0.5521, 0.6742], ["Hf", 0.708, 0.5705, 0.133], ["O", 0.9863, 0.8069, 0.6051], ["O", 0.0392, 0.1314, 0.8989], ["O", 0.5812, 0.0658, 0.0001], ["Hf", 0.3655, 0.3951, 0.0331], ["Hf", 0.812, 0.9153, 0.6324], ["O", 0.9488, 0.573, 0.7671], ["Hf", 0.5469, 0.0403, 0.5563], ["O", 0.8552, 0.5749, 0.0141], ["O", 0.7944, 0.6244, 0.3049], ["Hf", 0.5745, 0.3574, 0.3006], ["O", 0.421, 0.5893, 0.5169], ["O", 0.4253, 0.3141, 0.3909], ["O", 0.9019, 0.9991, 0.782], ["O", 0.7229, 0.7595, 0.1411], ["Ta", 0.9141, 0.4472, 0.8955], ["Hf", 0.1215, 0.6457, 0.8437], ["O", 0.1739, 0.9313, 0.8185], ["O", 0.9718, 0.3156, 0.8079], ["O", 0.2418, 0.6367, 0.7098], ["O", 0.9967, 0.7871, 0.3572], ["O", 0.1001, 0.9104, 0.0883], ["Ta", 0.8676, 0.2575, 0.1491], ["O", 0.7764, 0.41, 0.2103], ["O", 0.9973, 0.4443, 0.3054], ["O", 0.8056, 0.945, 0.2618], ["Ta", 0.3024, 0.9856, 0.7239], ["Hf", 0.4213, 0.5978, 0.3361], ["O", 0.6547, 0.8638, 0.9427], ["O", 0.4017, 0.4869, 0.8796], ["O", 0.1903, 0.7073, 0.4668], ["O", 0.2597, 0.156, 0.3067], ["O", 0.451, 0.0151, 0.4123], ["Hf", 0.585, 0.497, 0.8652], ["O", 0.7529, 0.4486, 0.7976], ["Hf", 0.8688, 0.0604, 0.3873], ["Hf", 0.0857, 0.5985, 0.3441], ["O", 0.438, 0.9056, 0.6494], ["Hf", 0.1582, 0.0363, 0.2134], ["O", 0.3538, 0.1239, 0.8245], ["Hf", 0.4256, 0.8915, 0.2912], ["O", 0.6185, 0.2307, 0.1893], ["O", 0.2222, 0.1167, 0.0513], ["O", 0.0584, 0.041, 0.3833], ["Ta", 0.1211, 0.2512, 0.0037], ["O", 0.5362, 0.4344, 0.6871], ["O", 0.5744, 0.4274, 0.0439], ["Ta", 0.6236, 0.2385, 0.0157], ["O", 0.3631, 0.7198, 0.2214], ["O", 0.9921, 0.7688, 0.887], ["O", 0.7085, 0.0016, 0.4763], ["O", 0.3402, 0.9436, 0.1309], ["O", 0.5658, 0.2113, 0.6151], ["O", 0.1088, 0.6549, 0.1786], ["O", 0.9674, 0.5754, 0.4862], ["Hf", 0.6952, 0.36, 0.6283], ["O", 0.0988, 0.1738, 0.6404], ["O", 0.9142, 0.0489, 0.564], ["Hf", 0.7208, 0.7913, 0.3355], ["O", 0.8555, 0.2209, 0.3203], ["O", 0.2421, 0.3164, 0.9132], ["O", 0.7736, 0.7753, 0.5116], ["Ta", 0.706, 0.9523, 0.0898], ["O", 0.4022, 0.4425, 0.2094], ["O", 0.8206, 0.2367, 0.6581], ["Ta", 0.9571, 0.1593, 0.7243], ["O", 0.2492, 0.5123, 0.3521]]}, "structure_after_r2scan": {"lattice_angstrom": [[11.037, -0.035, -0.085], [-0.035, 11.351, -0.002], [-0.085, -0.002, 10.851]], "sites_fractional": [["O", 0.1912, 0.9615, 0.5724], ["O", 0.3461, 0.124, 0.6064], ["Hf", 0.4159, 0.2659, 0.7202], ["O", 0.5698, 0.7711, 0.3319], ["Hf", 0.1916, 0.143, 0.4893], ["O", 0.1935, 0.3124, 0.4467], ["O", 0.1735, 0.8925, 0.317], ["O", 0.7836, 0.327, 0.9839], ["O", 0.5394, 0.9622, 0.138], ["O", 0.7661, 0.5088, 0.5641], ["O", 0.5136, 0.6526, 0.7583], ["O", 0.2234, 0.333, 0.1331], ["Hf", 0.8426, 0.4675, 0.3916], ["O", 0.9866, 0.3555, 0.06], ["O", 0.2228, 0.7056, 0.9923], ["Hf", 0.4022, 0.0455, 0.0112], ["Hf", 0.1919, 0.7776, 0.1514], ["O", 0.692, 0.346, 0.4339], ["Ta", 0.0862, 0.8585, 0.4753], ["O", 0.0212, 0.1613, 0.1379], ["Hf", 0.8064, 0.7422, 0.9459], ["O", 0.5453, 0.297, 0.8591], ["Hf", 0.023, 0.938, 0.9163], ["Hf", 0.5523, 0.8261, 0.7911], ["O", 0.4099, 0.9083, 0.8763], ["Ta", 0.2907, 0.3295, 0.3065], ["O", 0.8565, 0.9092, 0.0043], ["O", 0.6511, 0.6285, 0.9689], ["O", 0.3143, 0.397, 0.657], ["O", 0.5947, 0.5375, 0.2838], ["O", 0.4508, 0.22, 0.0621], ["O", 0.7644, 0.7587, 0.7613], ["O", 0.7941, 0.1246, 0.0499], ["Hf", 0.8637, 0.6484, 0.627], ["O", 0.0898, 0.4923, 0.9299], ["O", 0.6439, 0.9547, 0.6992], ["Ta", 0.3821, 0.5502, 0.6764], ["Hf", 0.7181, 0.5706, 0.1386], ["O", 0.974, 0.8078, 0.613], ["O", 0.0545, 0.1174, 0.8882], ["O", 0.5962, 0.0771, 0.9584], ["Hf", 0.3769, 0.3804, 0.0258], ["Hf", 0.8095, 0.9131, 0.63], ["O", 0.9505, 0.5685, 0.7716], ["Hf", 0.5457, 0.0384, 0.5583], ["O", 0.863, 0.5705, 0.0161], ["O", 0.8109, 0.6216, 0.3065], ["Hf", 0.5864, 0.3567, 0.281], ["O", 0.4221, 0.6006, 0.5167], ["O", 0.4454, 0.299, 0.3779], ["O", 0.8974, 0.9992, 0.782], ["O", 0.7455, 0.7533, 0.1387], ["Ta", 0.9165, 0.4466, 0.9002], ["Hf", 0.1233, 0.6435, 0.8564], ["O", 0.1745, 0.9162, 0.812], ["O", 0.9907, 0.3052, 0.8327], ["O", 0.2443, 0.6338, 0.7196], ["O", 0.9263, 0.8745, 0.383], ["O", 0.0838, 0.9145, 0.0895], ["Ta", 0.8692, 0.2571, 0.1462], ["O", 0.7823, 0.4112, 0.2126], ["O", 0.0016, 0.4266, 0.3274], ["O", 0.7621, 0.9649, 0.2422], ["Ta", 0.3062, 0.9818, 0.7295], ["Hf", 0.4304, 0.5971, 0.3343], ["O", 0.6469, 0.8561, 0.9451], ["O", 0.4013, 0.492, 0.8823], ["O", 0.1584, 0.7168, 0.4732], ["O", 0.2673, 0.1542, 0.3054], ["O", 0.4548, 0.0002, 0.4072], ["Hf", 0.5861, 0.4987, 0.8655], ["O", 0.7527, 0.4491, 0.7975], ["Hf", 0.8683, 0.0529, 0.3851], ["Hf", 0.1002, 0.5685, 0.3689], ["O", 0.4329, 0.9014, 0.6464], ["Hf", 0.1534, 0.0453, 0.2056], ["O", 0.3635, 0.1147, 0.8287], ["Hf", 0.447, 0.8888, 0.2738], ["O", 0.6558, 0.2272, 0.1803], ["O", 0.228, 0.118, 0.0433], ["O", 0.0573, 0.0715, 0.3797], ["Ta", 0.1202, 0.2526, 0.9866], ["O", 0.5347, 0.4343, 0.6828], ["O", 0.5799, 0.4203, 0.0495], ["Ta", 0.6335, 0.2379, 0.0039], ["O", 0.3502, 0.7284, 0.2466], ["O", 0.9886, 0.7626, 0.8932], ["O", 0.7092, 0.0018, 0.4802], ["O", 0.3149, 0.9415, 0.1435], ["O", 0.5633, 0.2079, 0.6198], ["O", 0.0811, 0.6644, 0.2236], ["O", 0.9653, 0.5814, 0.4933], ["Hf", 0.6906, 0.3569, 0.6267], ["O", 0.0967, 0.1845, 0.6395], ["O", 0.9137, 0.0536, 0.5677], ["Hf", 0.7552, 0.7905, 0.3317], ["O", 0.8614, 0.2112, 0.3133], ["O", 0.2551, 0.3052, 0.8993], ["O", 0.7581, 0.7653, 0.5205], ["Ta", 0.7079, 0.9717, 0.0697], ["O", 0.4104, 0.4398, 0.2059], ["O", 0.8213, 0.2436, 0.674], ["Ta", 0.9575, 0.1568, 0.7265], ["O", 0.268, 0.504, 0.3549]]}, "run_times": ["r²SCAN and HSE06 on the channel in our DFT code, 2 runs (3 to 12 atoms): 10 to 58 s each on 16 vCPUs (AMD EPYC).", "melt, quench and vibrations of the glass with PET-MAD, 6 runs (104 atoms): 1,465 to 3,469 s each on 4 vCPUs (AMD EPYC, Intel Xeon).", "r²SCAN relaxation of the glass in our DFT code, 6 runs (104 atoms): 164 to 480 s each on 16 vCPUs (AMD EPYC).", "levels of the glass in our DFT code, once with HSE06 and twice with dielectric-dependent PBE0, 6 runs (104 atoms): 425 to 805 s each on 16 vCPUs (AMD EPYC, Intel Xeon).", "melt and quench of the film with PET-MAD, 16 runs (138 atoms): 1,386 to 2,705 s each on 4 vCPUs (AMD EPYC, Intel Xeon).", "relaxation of the sheet on the film with PET-MAD and D3, 16 runs (174 atoms): 531 to 1,903 s each on 4 vCPUs (AMD EPYC).", "r²SCAN+rVV10 relaxation of the stack in our DFT code, 16 runs (174 atoms): 108 to 209 s each on 16 vCPUs (AMD EPYC, Intel Xeon)."]}